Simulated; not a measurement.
{"film": "amorphous In–Ga–Zn oxide (In:Ga:Zn = 2:3:1)", "defect": "an oxygen vacancy", "method": "Plane-wave PAW DFT in VASP 6.6.1, with the potentials In_d, Ga_d_GW, Zn, O and H, at 450 eV, in a periodic amorphous cell of about 72 metal atoms, made self-consistent at the one k-point (¼, ¼, ¼). Each run begins with a rough one in PBEsol, which in a charged cell gives a BRMIX warning, as it starts from neutral atoms. Every run is a single point at a structure that r²SCAN relaxed in our DFT code, in a cell that a learned potential had quenched. A defect's structure is a minimum from a search about one site. It needn't be the lowest there, nor its charge the stable one. The cell has one defect for about 100 O, and a uniform background cancels any charge. Its O are matched to the perfect film's by the least movement, which also names any vacant site, and a distance from the defect is from the nearest of that site and its H. r²SCAN and LAK are meta-GGAs, and HSE06 is a screened hybrid. A hyperfine coupling, as ESR or ENDOR sees it, is between the cell's one unpaired electron and a nucleus, with the atoms at rest, scalar relativity and no spin–orbit coupling. It has an isotropic (Fermi contact) part and a dipolar one, and its principal values include both. The core's polarisation is included for O, and left out for the metals. The nuclear g-factors are 5.586 for ¹H, −0.758 for ¹⁷O, 1.231 for ¹¹⁵In, 1.344 for ⁶⁹Ga and 0.350 for ⁶⁷Zn, from PySCF's table. An atom's spin is that within its own sphere, so the atoms' spins add up to less than one, and H's small sphere holds only about 37% of a neutral H atom's. The spread is the share of the atoms over which the spin lies, by the participation ratio of their spins' sizes. The pattern's standard deviation is that in field of all the ESR lines together, resolved splittings included, from the couplings of all the cell's In, Ga and H, taken as those isotopes, over all directions, at a g of 2 and in a much greater field. It isn't one line's width, and where one nucleus gives most of it, ESR may see separate lines. In, Ga and Zn count as bonded to O within 2.65, 2.35 and 2.5 Å, and to H within 2.45, 2.2 and 2.25, and H to O within 1.3.", "film's_making": "The film is modelled by 8 cubic, periodic and stoichiometric cells of 174 atoms, with no surface and no hydrogen of their own. A learned potential cooled each from a melt, at 10 K/ps from 1,900 to 700 K, at no pressure. r²SCAN relaxed the cells to zero pressure, though a cube keeps a shear stress of about 1 GPa, and aged them: it put a vacancy (neutral, and +2) or a proton at each O, or a hydride beside each metal atom, relaxed, undid that and relaxed again, and kept any form that was over 0.04 eV lower with no O–O or metal–metal bond. A wider search can still find lower ones. A sputtered or ALD film isn't made so, and its structure may differ.", "known_errors": "Such a form is almost never the stable one, and many sites have none. Of about 2,100, 99% lay over the mean of the two neighbouring charges in HSE06, and a neutral H atom by 1.7 to 3.2 eV. In eight small radicals in r²SCAN, each element's largest principal values were on average within 3% of those of PySCF with all electrons. In another, whose spin lies in a p orbital of O, r²SCAN's isotropic part there was 50% too large, and HSE06's 4%. At a Zn with spin in its d shell, the core's term that is left out can exceed the isotropic coupling. In six defects' cells in r²SCAN, four k-points moved the largest isotropic coupling by at most 3%, though in three the gap closed, so a larger cell, which wasn't tried, might not hold the electron so. LAK's and HSE06's values are at r²SCAN's structure, and would differ at their own. No second code has repeated a film.", "lab_check": "Against the largest principal values at ten nuclei, of interstitial Zn in ZnSe, H in CaF₂, muonium in MgO and the radicals ZnH, GaO and InO, HSE06's median miss was 5%, with eight within 30%, which passes our bars of 15% and three quarters. r²SCAN's was 5%, and LAK's 6%. But the only Ga and In among them, in GaO and InO, were 46 and 68% too small in HSE06, 30 and 44% in r²SCAN, and 10 and 12% in LAK. We found no measured coupling of a vacancy, or in a film.", "series": "Hyperfine couplings: oxygen vacancies in amorphous In–Ga–Zn oxide (In:Ga:Zn = 2:3:1)", "cell": {"name": "cell 8, site 164", "atoms_with_no_defect": "In24 Ga36 Zn12 O102", "side_Å": 12.92, "film's_density_g/cm³": 5.81}, "charge": "+1", "metals_about_the_vacant_site_in_the_perfect_film": "In2Ga", "atoms_within_4_Å_of_the_defect_or_described_below,_by_their_numbers_in_this_cell,_xyz_in_Å": "the vacant site: 0.00 0.00 0.00; Ga 40: -0.70 1.19 0.74; O 147: 1.66 -1.54 -0.01; O 138: -2.32 0.41 0.40; In 0: 0.72 -1.39 -1.93; O 87: -0.16 2.46 -0.63; In 13: 0.75 -1.24 2.11; O 130: 2.51 1.39 -0.03; Zn 60: -2.56 -1.31 -0.50; O 74: -0.89 -2.37 1.46; Ga 39: 1.51 2.06 -1.45; O 140: -1.12 -2.40 -1.45; O 101: 1.52 0.64 -2.58; O 115: -0.40 2.09 2.29; Ga 31: 3.24 -0.39 0.15; O 121: 2.77 -0.35 2.01; Ga 34: -0.90 -3.54 0.02; O 152: -0.43 -0.67 -3.62; O 91: 0.88 -0.01 3.84; O 100: -3.22 -0.71 -2.17; Ga 30: -3.92 1.05 1.01; In 17: 0.55 3.96 2.12", "about_this_form": ["A wider search in r²SCAN has since found a lower form at this site and charge."], "electrons": "one more than O²⁻, OH⁻, H⁻ and H₂ need", "spin's_spread": {"r²SCAN": 0.041, "LAK": 0.04, "HSE06": 0.036}, "atom_with_the_most_spin_in_its_sphere": {"r²SCAN": "Ga 40", "LAK": "Ga 40", "HSE06": "Ga 40"}, "nuclei,_which_are_any_H_and_the_atoms_with_the_most_spin_or_contact_density": [{"nucleus": "⁶⁹Ga of atom 40", "neighbours": "O at 1.82, 1.84 and 1.94 Å; nearest metal In at 3.14 Å", "from_the_defect_Å": 1.57, "in_the_perfect_film": "O at 1.81, 1.83, 1.85 and 1.92 Å; nearest metal Ga at 3.14 Å", "moved_from_there_Å": 0.65, "spin_in_s,_p_and_d": {"r²SCAN": "0.102 0.097 0.011", "LAK": "0.106 0.097 0.010", "HSE06": "0.105 0.099 0.013"}, "isotropic_coupling_MHz": {"r²SCAN": 1991, "LAK": 2074, "HSE06": 2023}, "principal_values_MHz": {"r²SCAN": [1926, 1929, 2118], "LAK": [2004, 2006, 2213], "HSE06": [1955, 1958, 2154]}}, {"nucleus": "¹⁷O of atom 115", "neighbours_(and_how_many_O_each_metal_has)": "Ga at 1.82 Å (3 O), In at 2.10 Å (6 O), In at 2.28 Å (5 O)", "from_the_defect_Å": 3.13, "in_the_perfect_film": "Ga at 1.85 Å (4 O), Ga at 2.00 Å (5 O), In at 2.10 Å (6 O)", "moved_from_there_Å": 1.39, "spin_in_s,_p_and_d": {"r²SCAN": "0.007 0.066 0.000", "LAK": "0.007 0.070 0.000", "HSE06": "0.007 0.064 0.000"}, "isotropic_coupling_MHz": {"r²SCAN": -58.3, "LAK": -61.3, "HSE06": -59.4}, "principal_values_MHz": {"r²SCAN": [-44.8, -45.2, -84.9], "LAK": [-47.7, -48.6, -87.6], "HSE06": [-46.1, -46.3, -85.8]}}, {"nucleus": "¹⁷O of atom 138", "neighbours_(and_how_many_O_each_metal_has)": "Ga at 1.83 Å (4 O), Ga at 1.84 Å (3 O), Zn at 1.96 Å (4 O)", "from_the_defect_Å": 2.39, "in_the_perfect_film": "Ga at 1.79 Å (4 O), Ga at 1.83 Å (4 O), Zn at 1.95 Å (4 O)", "moved_from_there_Å": 0.39, "spin_in_s,_p_and_d": {"r²SCAN": "0.010 0.042 0.000", "LAK": "0.010 0.047 0.000", "HSE06": "0.010 0.040 0.000"}, "isotropic_coupling_MHz": {"r²SCAN": -89, "LAK": -90, "HSE06": -90}, "principal_values_MHz": {"r²SCAN": [-79, -80, -106], "LAK": [-81, -82, -108], "HSE06": [-81, -81, -107]}}, {"nucleus": "¹¹⁵In of atom 13", "neighbours": "O at 2.10, 2.13, 2.15, 2.20 and 2.33 Å; nearest metal Ga at 3.14 Å", "from_the_defect_Å": 2.56, "in_the_perfect_film": "O at 2.10, 2.16, 2.18, 2.21, 2.25 and 2.30 Å; nearest metal Ga at 3.13 Å", "moved_from_there_Å": 0.4, "spin_in_s,_p_and_d": {"r²SCAN": "0.020 0.019 0.010", "LAK": "0.018 0.020 0.010", "HSE06": "0.024 0.021 0.010"}, "isotropic_coupling_MHz": {"r²SCAN": 579, "LAK": 499, "HSE06": 656}, "principal_values_MHz": {"r²SCAN": [550, 556, 633], "LAK": [467, 473, 558], "HSE06": [623, 628, 717]}}, {"nucleus": "⁶⁹Ga of atom 30", "neighbours": "O at 1.83, 1.83, 1.88 and 1.89 Å; nearest metal Zn at 2.79 Å", "from_the_defect_Å": 4.19, "in_the_perfect_film": "O at 1.79, 1.83, 1.87 and 1.89 Å; nearest metal Zn at 2.71 Å", "moved_from_there_Å": 0.27, "spin_in_s,_p_and_d": {"r²SCAN": "0.006 0.006 0.001", "LAK": "0.006 0.006 0.001", "HSE06": "0.006 0.006 0.001"}, "isotropic_coupling_MHz": {"r²SCAN": 123, "LAK": 116, "HSE06": 112}, "principal_values_MHz": {"r²SCAN": [119, 119, 132], "LAK": [111, 112, 125], "HSE06": [107, 108, 120]}}, {"nucleus": "¹¹⁵In of atom 17", "neighbours": "O at 2.10, 2.15, 2.20, 2.21, 2.21 and 2.31 Å; nearest metal Ga at 2.88 Å", "from_the_defect_Å": 4.53, "in_the_perfect_film": "O at 2.10, 2.12, 2.14, 2.19, 2.21 and 2.47 Å; nearest metal Ga at 2.93 Å", "moved_from_there_Å": 0.18, "spin_in_s,_p_and_d": {"r²SCAN": "0.003 0.001 0.000", "LAK": "0.002 0.001 0.000", "HSE06": "0.003 0.001 0.000"}, "isotropic_coupling_MHz": {"r²SCAN": 83.8, "LAK": 66.3, "HSE06": 76.4}, "principal_values_MHz": {"r²SCAN": [82.0, 82.3, 86.9], "LAK": [64.5, 64.9, 69.7], "HSE06": [74.6, 74.8, 79.8]}}], "ESR_pattern's_standard_deviation_mT": {"whole": {"r²SCAN": 100.6, "LAK": 98.3, "HSE06": 106.2}, "without_the_nucleus_that_adds_most": {"r²SCAN": 61.5, "LAK": 52.7, "HSE06": 68.8}}, "run_times": ["r²SCAN single point with spin, and hyperfine couplings, in VASP (173 atoms): 2,356 s on 16 vCPUs (Intel Xeon).", "LAK single point with spin, and hyperfine couplings, in VASP (173 atoms): 2,688 s on 16 vCPUs (AMD EPYC).", "HSE06 single point with spin, and hyperfine couplings, in VASP (173 atoms): 3,863 s on 32 vCPUs (Intel Xeon)."]}